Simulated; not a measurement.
{"formula": "Mo3Al2C", "space_group": "P4_132", "property": "surface energy and work function", "of": {"face": "(1 1 0)", "termination": "2 Mo, with 2 Al at 0.19 Å beneath it as cut"}, "method": {"name": "r²SCAN on a slab", "program": "dft", "known_error": "In our r²SCAN tests, work functions were 0.2 eV too low on average and up to 0.7 (37 faces of 16 crystals), and five elements' mean surface energies within 21% of measurement; compounds' are untested."}, "notes": ["The surface stress is rough: in our test on one face of a metal, it went from 0.8 to 1.9 N/m with the mesh and the thickness.", "The cut breaks 36.1 Mo–Al (2.82 to 2.91 Å), 12.0 Mo–Mo (2.87 Å), 6.0 Al–Al (2.55 Å) and 6.0 Mo–C (2.15 Å) bonds per nm², for the two new faces together.", "The slab is bare and stoichiometric. A learned potential (PET-OMat) chose its cut and starting positions, from which r²SCAN relaxed it. A reconstruction may have been missed, and no other thickness was tried."], "structure": {"cell": {"a": 6.853}, "sites": [["Mo", "12d", 0.125, 0.2015, 0.4515], ["Al", "8c", 0.0668, 0.0668, 0.0668], ["C", "4a", 0.375, 0.375, 0.375]], "relaxed_in": "r²SCAN", "starting_structure": "a calculated one from the Materials Project", "slab": {"atoms": 72, "thickness_A": 14.5, "surface_cell": {"a": 6.85, "b": 9.69, "gamma": 90.0}}}, "values": {"surface_energy_J_per_m2": 2.23, "work_function_eV": 4.35, "tensile_surface_stress_averaged_over_directions_N_per_m": 1.2, "outer_atoms_move_out_from_slab_middle_A": {"Mo": -0.24}}, "ground_state": {"method": "r²SCAN", "program": "dft", "energy_above_hull_meV_per_atom": 61, "magnetic_order": "none"}, "run_times": {"this_property": ["The learned potential PET-OMat, first guess at the structure, which DFT may not use (24 atoms): 9 s on 4 vCPUs (Intel Xeon).", "The learned potential PET-OMat, screening and relaxations of candidate slabs, 4 runs: from 54 s (at most 112 atoms, 1 face) to 2.9 min (at most 200 atoms, 3 faces) on 16 vCPUs, summing to 7.1 min.", "r²SCAN relaxation in a fixed cell, 5 runs (cell with vacuum): from 4.6 min (72 atoms, 16 k-points, 6 steps) to 29 min (96 atoms, 16 k-points, 7 steps) on 16 vCPUs (AMD EPYC), summing to 58 min.", "r²SCAN single point, 9 runs: from 32 s (24 atoms, 640 k-points) to 9.0 min (96 atoms, 36 k-points, cell with vacuum) on 16 vCPUs, summing to 24 min.", "Together these used 24 vCPU-hours.", "These runs were for 5 cuts of its faces together."]}}